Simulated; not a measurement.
{"formula": "Ni2CuGa2", "space_group": "P4/mbm", "property": "relaxed structure and formation energy", "method": {"name": "r²SCAN", "program": "dft", "known_error": "On alloys and other crystals with few anions or none in our tests, it missed measured formation enthalpies by 0.05 eV per atom and volumes by 1.5% on average. Its competing phases and elements may have used any of our builds. Put on one zero, their energies agreed within 0.13 meV per atom in nine of ten, but about one magnetic run in fifty ended in another state."}, "notes": ["A learned potential took the relaxation's first steps, and DFT finished it. No distortion of lower symmetry was looked for, except any that an order of spins or orbitals brings, so the crystal may be unstable against one.", "The hull is built from a list of measured and predicted phases of these elements, in the same method. Most of those were relaxed by a learned potential and then loosely by DFT, which in a few left the potential's cell as it was.", "In our tests the cohesive energies of 22 transition metals missed by 0.4 eV per atom on average, and a compound carries its elements' errors in proportion.", "The states at the Fermi level are averaged over about 0.1 eV.", "The formation energy is relative to ferromagnetic fcc Ni, fcc Cu and α-Ga.", "Our list of phases has no other structure of this formula, so none was compared."], "structure": {"cell": {"a": 6.753, "c": 2.724}, "sites": [["Ni", "4g", 0.1473, 0.6473, 0], ["Cu", "2b", 0, 0, 0.5], ["Ga", "4h", 0.3501, 0.8501, 0.5]], "relaxed_in": "r²SCAN", "before_relaxation": {"source": "a calculated one from the Alexandria database", "space_group": "P4/mbm", "cell": {"a": 6.854, "c": 2.751}, "sites": [["Ni", "4g", 0.1462, 0.6462, 0], ["Cu", "2b", 0, 0, 0.5], ["Ga", "4h", 0.3488, 0.8488, 0.5]]}}, "values": {"formation_energy_eV_per_atom": -0.221, "energy_above_hull_meV_per_atom": 100, "cohesive_energy_eV_per_atom": 4.0, "band_gap_eV": 0.0, "states_at_fermi_level_per_eV_per_atom": 0.42, "unenhanced_sommerfeld_coefficient_mJ_per_K2_per_mol_of_atoms": 0.98, "density_g_per_cm3": 8.57, "volume_Å3_per_atom": 12.42, "magnetic_order": "none", "dimensions_of_bonding": 3, "is_polar": false, "nearest_neighbours_Å": {"Ni–Ga": 2.37, "Cu–Ga": 2.57}, "neighbours": {"Ni": "6 Ga (2 at 2.37 and 4 at 2.43 Å), 3 Ni (2 at 2.72 and 1 at 2.81 Å) and 4 Cu at 2.92 Å", "Cu": "4 Ga at 2.57 Å, 2 Cu at 2.72 Å and 8 Ni at 2.92 Å", "Ga": "6 Ni (2 at 2.37 and 4 at 2.43 Å), 2 Cu at 2.57 Å and 2 Ga at 2.72 Å"}, "lowest_mixture_of_other_formulas": [{"formula": "NiGa", "space_group": "P6/mmm", "share_of_atoms": 0.8, "formation_energy_eV_per_atom": -0.402, "structure_is_by_analogy": true}, {"formula": "Cu", "share_of_atoms": 0.2}], "energy_above_that_mixture_meV_per_atom": 100}, "notes_on_the_results": {"notes": ["The NiGa in the mixture lies 41 meV per atom below a measured form, which is in space group Pm-3m (COD 1523760).", "No lower state came from starting with parallel or opposed spins."]}, "run_times": {"relaxation_and_ground_state": ["The learned potential PET-OMat, first guess at the structure, which DFT may not use (10 atoms): 8 s on 4 vCPUs (Intel Xeon).", "r²SCAN single point, 12 runs: from 13 s (10 atoms, 252 k-points, light settings) to 52 s (10 atoms, 252 k-points, spin-polarised, light settings) on 4 vCPUs (Intel Xeon), summing to 5.6 min.", "r²SCAN single point (20 atoms, 160 k-points, spin-polarised, light settings): 17 s on 16 vCPUs (Intel Xeon).", "r²SCAN relaxation (10 atoms, 288 k-points, 5 steps): 27 s on 4 vCPUs (Intel Xeon).", "r²SCAN relaxation (10 atoms, 704 k-points, 4 steps): 13 s on 16 vCPUs (Intel Xeon).", "r²SCAN single point with band energies (10 atoms, 350 k-points, bands at 188 k-points): 11 s on 16 vCPUs (Intel Xeon).", "Together these used 36 vCPU-minutes."]}}